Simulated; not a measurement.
{"formula": "TiVMoO6", "space_group": "P4_2nm", "property": "refractive index and optical absorption", "method": {"name": "r²SCAN+U by independent particles, moved to HSE06's gap, without excitons, local fields, phonons or spin–orbit coupling", "program": "dft", "known_error": "We have no test on magnets, and in our tests on 54 other crystals with direct gaps over 1.2 eV, it missed the refractive index measured below the gap by 3% on average."}, "notes": ["The onsets share the error of HSE06's gap. In our tests on 44 magnetic insulators of 3d metals, HSE06 missed the measured gap, mostly an edge of absorption, by 0.7 eV on average, and was usually too wide.", "The remaining notes are on the crystal's structure and ground state.", "The gap in r²SCAN+U may be too narrow, but a U on Mo or W can also open a gap in a crystal that is really a metal.", "r²SCAN+U can choose the wrong magnetic order, or give one to a crystal that really has none."], "caution": "Some of these results are doubtful; see the notes after them.", "structure": {"cell": {"a": 4.593, "c": 9.11}, "sites": [["Ti", "2a", 0, 0, 0], ["V", "2a", 0, 0, 0.3391], ["Mo", "2a", 0, 0, 0.6692], ["O", "4c", 0.1965, 0.1965, 0.8437], ["O", "4c", 0.2014, 0.2014, 0.5073], ["O", "4c", 0.2053, 0.2053, 0.1731]], "relaxed_in": "r²SCAN+U (U = 1.4 eV on Ti, 1 eV on V and 2.7 eV on Mo)", "starting_structure": "a calculated one from the Alexandria database"}, "values": {"refractive_index_at_long_wavelengths": 2.64, "electronic_permittivity": 6.99, "refractive_index_at_589_nm": 2.84, "refractive_index_at_589_nm_by_polarisation": {"across c": 2.84, "along c": 2.87}, "birefringence_at_long_wavelengths": 0.132, "birefringence_at_589_nm": 0.031, "abbe_number": null, "onset_of_direct_absorption_at_1_per_μm_eV": 1.72, "onset_above_band_gap_eV": 0.05, "onset_of_direct_absorption_at_10_per_μm_eV": 1.81, "direct_absorption_at_589_nm_per_μm": 6.4, "efficiency_of_an_ideal_solar_cell_0.5_μm_thick_by_direct_absorption_percent": 27.5}, "ground_state": {"method": "r²SCAN+U", "program": "dft", "energy_above_hull_meV_per_atom": 29, "magnetic_order": "antiferromagnetic"}, "notes_on_the_results": {"notes": ["Every transition is moved up by 1.07 eV, which makes the least direct gap 1.72 eV, as in HSE06. The band gap in HSE06 is 1.67 eV, and without phonons nothing is absorbed between the two.", "The transition across r²SCAN+U's least direct gap, at Z, is weak: its Kane energy 2|p|²/m is 0.19 eV, as a mean over polarisations (0.29 across c and 0.00 along c). No transition at that point up to 3.0 eV higher has a mean Kane energy of 1 eV. But absorption is strong just above that gap, so the transition across the least direct gap doesn't describe the edge.", "Some polarisation reaches 1 per μm at 1.72 eV, and at 2.00 eV all of them do, a spread of 0.28 eV. By axis, it is first reached at 1.72 eV across c and 2.00 eV along c.", "Up to 9 eV, the mean ε₂, smoothed by 0.1 eV, has peaks of 2.8 at 1.9 eV, 4.6 at 2.5 eV, 2.4 at 3.4 eV and 7.5 at 5.8 eV.", "Light of 589 nm lies above the direct gap, so the index there is the real part of a complex one, which we haven't tested and which can change fast with the wavelength. The mean index doesn't rise from 656 nm to 486, where it is 2.82 and 2.51, so it has no Abbe number.", "Sunlight (AM1.5G) offers 23.5 mA/cm² above the band gap of 1.67 eV, of which a film 500 nm thick on a mirror, with no reflection at its front, absorbs 21.8. With only the radiative loss of a perfect absorber with that gap, a film's efficiency would be 27.5%. That is as uncertain as the absorption near the edge.", "The shift exceeds the gap that it corrects, so the strength of the absorption near the edge is uncertain. Where that absorption is strong, the index is uncertain too, even at long wavelengths. In a magnet one shift for all transitions is crude, and those within an ion's own shell, which colour many such crystals, are missing.", "HSE06 can hold up moments and open a false gap in a compound of a 4d or 5d metal that is really a metal, as many ruthenates and molybdates are."]}, "run_times": {"this_property": ["HSE06 single point with band energies (18 atoms, 75 k-points, bands at 8 k-points, spin-polarised): 81 s on 16 vCPUs (AMD EPYC).", "r²SCAN+U single point with independent-particle optics, 2 runs (18 atoms, 192 k-points, spin-polarised): 41 s (1 k-point for the optics, 53 empty bands) and 18 min (76 empty bands, k·p interpolation between the k-points) on 16 vCPUs (AMD EPYC).", "Together these used 5.4 vCPU-hours."]}}